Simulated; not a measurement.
{"material": "amorphous SiO₂/largely crystalline HfO₂ with an oxide layer of 75% Y and 25% Rb", "family": "dipole layers between amorphous silica and largely crystalline hafnia", "design": {"dopant": "Y", "codopant": "Rb", "share": 25}, "added_cations_1e14_per_cm2": {"Rb": 1.81, "Y": 5.44}, "method": "Learned potentials made this structure. NEP89 quenched the two films, and PET-MAD relaxed them, and then, with every mass set to 25 u, melted the middle of the stack at 5000 K, held it at 3200 K for 4.5 ps, cooled it to 1400 K in 9 ps and then to 100 K, and relaxed it. r²SCAN at 500 eV (PAW, Γ point, dipole correction) then relaxed it for up to 12 steps, towards 0.12 eV/Å. Atoms tagged 0 stayed where the potentials put them, and those tagged 2 moved as one body. The undoped stacks' and crystalline oxides' values were calculated beforehand in the DFT code, with the same PAW files. A threshold shift is the vacuum step of a blank, which is the same stack with a layer of HfO₂, less this stack's.", "check_against_measurements": "This method missed its check: for six elements, differences between mean shifts were 0.32 V off, where 0.25 was allowed and predicting no change gives 0.44. That supports a large change's direction, and not its size. The other quantities are unchecked. No measured shift was compared for Rb. Measured with Y alone, in other stacks: −0.14 V for 0.1 nm of its oxide, and −0.22 V for 0.7 nm (Zheng et al., IEEE Transactions on Electron Devices, 2022).", "limits": "There is no silicon channel, gate metal or fixed charge, and the layer was put at the interface by hand. The potentials have no explicit long-range electrostatics. PET-MAD's energies favour large dipoles more than r²SCAN's do, so it probably exaggerates differences between layers. The slab's free faces can set its gap. The melt's height is fixed by an assumed volume for each oxide, which the added thickness mostly repeats.", "note": "This is one small glass. Its step scatters from glass to glass by 0.6 to 1.2 V, depending on the layer, so only the mean of many is a prediction. A state's shares are as the DFT code divides it among the atoms, and another division would give other shares.", "zero_of_the_shifts": "The blank only adds HfO₂ to HfO₂, which should shift nothing, yet its vacuum step lies 0.26 ± 0.05 V from that of the stack with no layer, for an unknown cause. So the zero of these shifts is unsure by about that much, and those from the blank were mostly more negative than the measured ones.", "threshold_shift_of_all_cells_V": {"mean": -1.014, "standard_error": 0.09, "cells": 125, "mean_from_the_stack_with_no_layer": -0.749}, "left_out_of_the_mean_because": "the gap was under 0.2 eV", "r2SCAN": {"vacuum_step_hafnia_less_silica_eV": 0.196, "slab_gap_eV": 0.026, "highest_filled_state_shares": {"O": 0.86, "Si": 0.1, "Hf": 0.03, "Y": 0.01, "Rb": 0.0}, "lowest_empty_state_shares": {"O": 0.56, "Si": 0.42, "Hf": 0.01, "Y": 0.0, "Rb": 0.01}, "threshold_shift_V": -1.08, "largest_force_left_eV_per_angstrom": 0.067, "dopants": {"Rb": {"effective_coordination_number": 4.28, "oxygen_bond_angstrom": 2.898, "share_of_its_oxygens_on_Si": 0.56, "share_of_its_oxygens_on_Hf": 0.44}, "Y": {"effective_coordination_number": 5.07, "oxygen_bond_angstrom": 2.257, "share_of_its_oxygens_on_Si": 0.26, "share_of_its_oxygens_on_Hf": 0.74}}, "Si_O_Si_bridges": 43, "oxygens_on_one_Si": 8, "O_O_bonds": 0}, "structure_from_the_learned_potentials": {"cell_angstrom": [10.5, 10.5, 29.0], "elements": "O Si O O O O Si O O O Si O O Si O O Si Si Si O O Si O O O Si Si O Si O O O Si O O Si Si O O Si O Si O Si O O O O Si Si O O Si O O Si O O Si O O O O O O O Si O O O Si O O O Hf O O O O O Hf O O Hf O O Hf O O O Hf O O O Hf O O O Hf O Hf O O O O O O O O O O O Hf O O Hf Hf Hf O O Hf O O Hf Hf Hf Hf Hf Hf Hf O O O Hf Hf Hf O O O O O O Hf O O Y O Y Y O Y Y O Y O O O O Rb Rb O O", "tags": "010010001011001101110100101100110100100110001000000100100001011101101111112212221112112212212112212111222112122222112122222121222111111121111212111111111111111111", "positions_angstrom": [[7.891, 5.193, 6.194], [9.354, 1.761, 10.208], [6.822, 0.282, 7.924], [1.609, 0.13, 7.874], [1.848, 1.536, 10.136], [0.536, 1.276, 5.753], [8.693, 3.921, 6.858], [8.406, 7.182, 7.895], [3.586, 8.988, 11.836], [0.491, 7.145, 7.788], [8.976, 4.656, 10.015], [7.816, 1.773, 9.73], [2.058, 3.404, 5.244], [9.74, 7.282, 8.834], [9.848, 6.039, 9.916], [6.982, 8.809, 9.764], [4.563, 2.6, 8.132], [6.944, 8.699, 11.382], [5.766, 4.581, 14.706], [8.202, 6.27, 13.326], [5.439, 8.671, 7.627], [9.828, 9.352, 11.208], [3.94, 5.146, 5.105], [1.858, 6.798, 5.514], [4.648, 5.886, 9.91], [4.308, 0.776, 5.804], [7.047, 5.819, 12.25], [0.535, 8.86, 12.081], [6.03, 9.64, 8.778], [7.02, 7.79, 5.721], [5.944, 9.851, 11.979], [3.951, 1.166, 11.633], [7.302, 1.797, 8.19], [9.838, 8.667, 9.69], [4.41, 7.724, 5.359], [0.564, 7.515, 6.191], [7.671, 6.698, 14.832], [9.622, 7.086, 5.563], [4.414, 2.258, 5.055], [3.104, 2.355, 10.883], [9.707, 0.536, 11.2], [1.221, 1.483, 8.676], [6.127, 2.892, 8.23], [3.434, 6.524, 5.841], [5.754, 3.017, 15.03], [3.928, 3.719, 7.178], [5.436, 10.142, 5.446], [4.317, 1.161, 7.396], [8.194, 6.815, 6.315], [3.628, 3.622, 5.589], [8.135, 2.38, 6.906], [4.382, 5.157, 15.393], [0.884, 2.815, 6.173], [3.536, 6.479, 7.451], [10.117, 1.47, 8.824], [1.424, 10.497, 6.252], [8.848, 4.271, 8.419], [2.868, 0.084, 5.516], [5.616, 8.594, 6.01], [9.642, 3.309, 10.728], [0.703, 9.109, 5.934], [6.355, 7.248, 11.815], [2.584, 3.493, 11.794], [4.799, 10.203, 9.647], [10.112, 3.799, 6.085], [3.974, 2.796, 9.578], [4.772, 6.004, 8.394], [1.507, 2.741, 7.689], [7.69, 5.047, 10.951], [8.427, 8.905, 11.92], [4.43, 10.18, 11.24], [5.949, 4.96, 13.089], [9.972, 5.934, 17.908], [4.104, 8.621, 16.239], [10.11, 0.579, 22.415], [8.362, 9.963, 22.128], [10.182, 10.4, 20.308], [6.61, 9.641, 23.94], [8.361, 7.239, 21.936], [8.358, 1.99, 21.929], [9.734, 3.237, 18.317], [10.209, 9.893, 17.806], [8.186, 4.353, 18.968], [4.859, 8.494, 23.518], [10.17, 6.037, 20.423], [8.51, 8.089, 18.692], [1.359, 8.495, 23.521], [1.358, 4.717, 22.131], [4.893, 0.388, 17.86], [4.859, 9.964, 22.126], [8.359, 3.241, 23.515], [4.781, 6.658, 17.726], [8.36, 4.714, 22.129], [5.983, 2.922, 17.729], [8.458, 6.284, 19.562], [3.111, 1.948, 23.885], [3.114, 7.2, 23.893], [5.967, 8.664, 19.247], [6.61, 5.828, 22.42], [0.858, 1.661, 18.675], [3.714, 0.196, 16.144], [2.918, 0.637, 20.272], [4.857, 4.716, 22.13], [6.606, 7.2, 23.888], [6.608, 1.949, 23.883], [3.118, 7.295, 14.151], [0.291, 10.456, 15.024], [4.856, 7.241, 21.933], [5.65, 0.026, 15.385], [4.857, 1.99, 21.929], [10.106, 1.947, 23.888], [1.359, 9.965, 22.128], [3.109, 0.579, 22.414], [1.356, 7.243, 21.939], [2.203, 10.178, 17.482], [0.686, 0.909, 16.639], [8.361, 8.493, 23.519], [1.379, 5.912, 19.116], [3.108, 9.641, 23.941], [1.356, 1.992, 21.931], [4.858, 3.241, 23.515], [10.111, 9.64, 23.944], [10.107, 7.198, 23.897], [3.236, 6.805, 16.118], [10.109, 5.831, 22.423], [2.064, 2.545, 19.96], [1.358, 3.243, 23.517], [6.611, 0.578, 22.413], [3.108, 5.831, 22.422], [10.14, 7.824, 17.162], [1.017, 7.872, 18.825], [2.59, 1.954, 16.231], [6.614, 0.595, 20.252], [1.436, 9.759, 19.297], [4.734, 7.044, 19.64], [4.788, 10.229, 19.657], [6.608, 4.389, 23.943], [3.084, 5.926, 20.244], [6.494, 5.96, 20.25], [8.514, 1.809, 18.938], [0.77, 3.989, 19.439], [10.109, 4.388, 23.945], [8.461, 10.22, 19.162], [3.107, 4.389, 23.945], [6.421, 7.737, 14.811], [6.662, 2.925, 19.678], [7.07, 5.299, 15.445], [6.911, 1.61, 16.306], [1.404, 8.84, 14.053], [9.788, 2.455, 16.506], [3.936, 3.617, 17.067], [6.215, 8.697, 16.921], [3.678, 3.204, 19.203], [4.7, 8.784, 13.83], [3.406, 8.714, 19.705], [7.622, 10.311, 17.358], [1.26, 7.614, 16.009], [3.046, 10.201, 14.339], [2.462, 6.224, 11.509], [0.87, 2.217, 13.367], [8.761, 7.434, 15.749], [2.37, 5.377, 17.41]]}, "structure_after_r2SCAN": {"cell_angstrom": [10.5, 10.5, 29.0], "elements": "O Si O O O O Si O O O Si O O Si O O Si Si Si O O Si O O O Si Si O Si O O O Si O O Si Si O O Si O Si O Si O O O O Si Si O O Si O O Si O O Si O O O O O O O Si O O O Si O O O Hf O O O O O Hf O O Hf O O Hf O O O Hf O O O Hf O O O Hf O Hf O O O O O O O O O O O Hf O O Hf Hf Hf O O Hf O O Hf Hf Hf Hf Hf Hf Hf O O O Hf Hf Hf O O O O O O Hf O O Y O Y Y O Y Y O Y O O O O Rb Rb O O", "tags": "010010001011001101110100101100110100100110001000000100100001011101101111112212221112112212212112212111222112122222112122222121222111111121111212111111111111111111", "positions_angstrom": [[7.891, 5.193, 6.194], [9.367, 1.751, 10.206], [6.822, 0.282, 7.924], [1.609, 0.13, 7.874], [1.851, 1.511, 10.132], [0.536, 1.276, 5.753], [8.693, 3.921, 6.858], [8.406, 7.182, 7.895], [3.667, 8.897, 11.829], [0.491, 7.145, 7.788], [9.002, 4.646, 10.006], [7.826, 1.778, 9.723], [2.058, 3.404, 5.244], [9.74, 7.282, 8.834], [9.862, 6.036, 9.902], [6.986, 8.783, 9.742], [4.563, 2.6, 8.132], [6.994, 8.665, 11.36], [5.926, 4.419, 14.668], [8.317, 6.162, 13.253], [5.439, 8.671, 7.627], [9.874, 9.337, 11.193], [3.94, 5.146, 5.105], [1.858, 6.798, 5.514], [4.897, 5.845, 9.824], [4.308, 0.776, 5.804], [7.108, 5.767, 12.23], [0.602, 8.84, 12.025], [6.03, 9.64, 8.778], [7.02, 7.79, 5.721], [6.004, 9.828, 11.953], [3.971, 1.111, 11.63], [7.302, 1.797, 8.19], [9.837, 8.676, 9.66], [4.41, 7.724, 5.359], [0.564, 7.515, 6.191], [7.847, 6.538, 14.8], [9.622, 7.086, 5.563], [4.414, 2.258, 5.055], [3.109, 2.294, 10.9], [9.715, 0.513, 11.178], [1.221, 1.483, 8.676], [6.127, 2.892, 8.23], [3.434, 6.524, 5.841], [5.959, 2.849, 14.948], [3.928, 3.719, 7.178], [5.436, 10.142, 5.446], [4.317, 1.161, 7.396], [8.194, 6.815, 6.315], [3.628, 3.622, 5.589], [8.135, 2.38, 6.906], [4.556, 4.988, 15.37], [0.884, 2.815, 6.173], [3.536, 6.479, 7.451], [10.116, 1.475, 8.808], [1.424, 10.497, 6.252], [8.848, 4.271, 8.419], [2.868, 0.084, 5.516], [5.616, 8.594, 6.01], [9.674, 3.302, 10.709], [0.703, 9.109, 5.934], [6.412, 7.219, 11.836], [2.606, 3.426, 11.831], [4.801, 10.179, 9.651], [10.112, 3.799, 6.085], [3.962, 2.77, 9.578], [4.812, 6.003, 8.316], [1.507, 2.741, 7.689], [7.695, 5.022, 10.895], [8.475, 8.864, 11.896], [4.466, 10.13, 11.259], [6.033, 4.877, 13.057], [10.197, 5.751, 17.855], [4.277, 8.461, 16.171], [10.325, 0.36, 22.357], [8.577, 9.744, 22.07], [10.392, 10.208, 20.244], [6.825, 9.422, 23.882], [8.576, 7.02, 21.878], [8.573, 1.77, 21.871], [9.953, 3.068, 18.252], [10.416, 9.721, 17.738], [8.412, 4.17, 18.934], [5.074, 8.274, 23.459], [10.372, 5.855, 20.366], [8.713, 7.904, 18.622], [1.574, 8.276, 23.463], [1.574, 4.497, 22.073], [5.142, 0.16, 17.799], [5.074, 9.745, 22.068], [8.574, 3.021, 23.457], [4.941, 6.553, 17.677], [8.575, 4.495, 22.071], [6.136, 2.748, 17.702], [8.655, 6.108, 19.513], [3.326, 1.729, 23.826], [3.329, 6.98, 23.835], [6.183, 8.488, 19.234], [6.824, 5.609, 22.362], [1.047, 1.487, 18.623], [3.898, 0.043, 16.126], [3.127, 0.451, 20.206], [5.072, 4.496, 22.072], [6.821, 6.981, 23.83], [6.824, 1.729, 23.825], [3.329, 7.154, 14.094], [0.527, 10.352, 14.927], [5.071, 7.021, 21.875], [5.831, -0.157, 15.333], [5.072, 1.77, 21.871], [10.321, 1.728, 23.83], [1.574, 9.746, 22.07], [3.324, 0.36, 22.356], [1.571, 7.023, 21.88], [2.411, 10.008, 17.446], [0.875, 0.728, 16.599], [8.576, 8.273, 23.461], [1.578, 5.742, 19.103], [3.323, 9.422, 23.883], [1.571, 1.773, 21.873], [5.073, 3.021, 23.457], [10.326, 9.42, 23.886], [10.322, 6.978, 23.839], [3.395, 6.646, 16.067], [10.324, 5.611, 22.365], [2.237, 2.36, 19.927], [1.573, 3.023, 23.459], [6.826, 0.358, 22.355], [3.323, 5.611, 22.364], [10.341, 7.638, 17.115], [1.238, 7.693, 18.752], [2.792, 1.796, 16.221], [6.833, 0.419, 20.19], [1.655, 9.572, 19.259], [4.942, 6.873, 19.625], [5.006, 10.058, 19.63], [6.824, 4.169, 23.884], [3.304, 5.736, 20.19], [6.692, 5.755, 20.188], [8.704, 1.633, 18.827], [0.964, 3.814, 19.396], [10.324, 4.168, 23.887], [8.672, 10.054, 19.092], [3.322, 4.169, 23.886], [6.606, 7.576, 14.817], [6.879, 2.759, 19.647], [7.258, 5.119, 15.37], [7.055, 1.411, 16.289], [1.601, 8.744, 13.956], [10.053, 2.319, 16.428], [4.092, 3.467, 17.067], [6.39, 8.543, 16.921], [3.846, 3.033, 19.183], [4.915, 8.648, 13.819], [3.626, 8.535, 19.675], [7.841, 10.119, 17.282], [1.446, 7.481, 15.916], [3.278, 10.049, 14.307], [2.764, 6.11, 11.552], [0.808, 2.456, 13.56], [8.991, 7.216, 15.681], [2.562, 5.221, 17.367]]}, "run_times": ["melt and quench of 2 cells with the learned potential PET-MAD, 64 runs (162 atoms): 2,376 to 4,956 s each on 4 vCPUs (AMD EPYC, Intel Xeon).", "r²SCAN relaxation, 126 runs (162 atoms): 130 to 880 s each on 16 vCPUs (AMD EPYC, Intel Xeon).", "HSE06 single point, 4 runs (162 atoms): 788 to 1,684 s each on 16 vCPUs (Intel Xeon)."]}